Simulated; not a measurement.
{"formula": "CaSnSeS", "space_group": "Pmm2", "property": "orbital make-up of the electronic states", "method": {"name": "r²SCAN+rVV10, with Löwdin's projections of the states", "program": "our DFT code", "known_error": "In our tests on 61 crystals, our DFT code and VASP agreed within 0.05 eV on a centre and 1 point on a share nine times in ten, but another choice of orbitals often changes a share by 10 to 60% of itself, and typically moves a centre by 0.1 eV, or by 0.3 for an early metal's d and 0.7 for a metal's p."}, "notes": ["Our DFT code projects the states on free atoms' orbitals, made orthogonal by Löwdin's method, and our own script averages over energy, so counts and shares are approximate.", "A shell's centre is the mean energy of the middle 80% of its filled states, over all its element's atoms, and its marks are the means around their 10% and 90% points. Its count includes its share of the bonds, so a formally empty shell has one too.", "Energies are from the valence-band top, and states are counted down to −17 eV. A shell may have gaps between its marks, so its centre is a mean and needn't be a level. Weight in a distant band can pull a mark far out, and the centre too.", "The shares of the highest filled and the lowest empty state are means over any states that are degenerate with them. Those within 0.3 eV can differ, since a flatter band nearby can outweigh that state.", "The rest of the states lies in shells that aren't named, such as most elements' outer s, or in no orbital, as between the atoms. Most metals' empty p shells aren't projected on, so their neighbours' counts and shares take in part of that weight.", "The empty d shell of Ca is projected on for the shares, and not for the counts.", "The d shell of Ca is wide enough to take in part of the neighbours' states, so its weight in the filled states can be too high.", "These states are calculated without spin–orbit coupling, which would split Se 4p and Sn 5p, and could mix or swap the make-up of the band edges.", "The remaining notes are on the crystal's structure and ground state.", "With spin–orbit coupling a gap in r²SCAN+rVV10 is usually too narrow, so it needn't be nearer the real one than the gap without."], "caution": "Some of these results are doubtful; see the notes after them.", "structure": {"cell": {"a": 4.124, "b": 5.866, "c": 4.182}, "sites": [["Ca", "1a", 0, 0, 0], ["Sn", "1d", 0.5, 0.5, 0.4677], ["Se", "1c", 0.5, 0, 0.497], ["S", "1b", 0, 0.5, 0.033]], "relaxed_in": "r²SCAN+rVV10", "starting_structure": "a calculated one from the Alexandria database"}, "values": {"filled_shells": {"Sn 5s": {"electrons_per_atom": 1.9, "centre_eV": -6.45, "lower_mark_eV": -10.1, "upper_mark_eV": -1.4}, "Sn 5p": {"electrons_per_atom": 1.8, "centre_eV": null, "lower_mark_eV": null, "upper_mark_eV": -1.8}, "Se 4p": {"electrons_per_atom": 5.1, "centre_eV": -3.77, "lower_mark_eV": -5.5, "upper_mark_eV": -2.5}, "S 3p": {"electrons_per_atom": 4.9, "centre_eV": -3.85, "lower_mark_eV": -6.3, "upper_mark_eV": -2.2}}, "shares_within_0.3_eV_of_the_valence_band_top_percent": {"Sn 5s": 32, "Sn 5p": 24, "S 3p": 16, "Se 4p": 14, "Ca 3d": 9, "the rest": 5}, "shares_within_0.3_eV_of_the_conduction_band_bottom_percent": {"Sn 5p": 68, "S 3p": 7, "Sn 5s": 4, "Ca 3d": 1, "Se 4p": 1, "the rest": 18}, "shares_of_the_highest_filled_state_percent": {"Sn 5s": 40, "S 3p": 19, "Se 4p": 17, "Sn 5p": 13, "Ca 3d": 11}, "shares_of_the_lowest_empty_state_percent": {"Sn 5p": 71, "S 3p": 6, "Sn 5s": 3, "Ca 3d": 1, "Se 4p": 1, "the rest": 18}}, "ground_state": {"method": "r²SCAN+rVV10", "program": "our DFT code", "energy_above_hull_meV_per_atom": 82, "magnetic_order": "none"}, "notes_on_the_results": {"notes": ["Part of Sn 5p lies far down, among the s bands, which pull its lower mark down to −13.7 eV, and can pull its centre too, which comes out at −5.30 eV, so neither is given as a value.", "At the valence-band top the band is so light that few k-points lie near it, so the shares within 0.3 eV of it may be off by 10 points.", "The remaining notes are on the crystal's structure and ground state.", "In r²SCAN+rVV10, a gap as narrow as this crystal's is often half the real one, or less."]}, "run_times": {"this_property": ["Our DFT code, r²SCAN+rVV10 single point with density of states, 2 runs (4 atoms, 245 k-points, 1,820-point k-mesh for the density of states): 12 s each on 16 vCPUs (AMD EPYC).", "Of these, the runs added for the analysis of the shells (methods run: r²SCAN+rVV10) used 3.2 vCPU-minutes.", "Of these, the runs added for the analysis of the band edges (methods run: r²SCAN+rVV10) used 3.2 vCPU-minutes.", "A calculation may also rest on runs that weren't added for it."]}}